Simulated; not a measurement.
{"material": "amorphous SiO₂/largely crystalline HfO₂ with an oxide layer of 75% Sr and 25% Ba", "family": "dipole layers between amorphous silica and largely crystalline hafnia", "design": {"dopant": "Ba", "codopant": "Sr", "share": 75}, "added_cations_1e14_per_cm2": {"Ba": 1.81, "Sr": 5.44}, "method": "Learned potentials made this structure. NEP89 quenched the two films, and PET-MAD relaxed them, and then, with every mass set to 25 u, melted the middle of the stack at 5000 K, held it at 3200 K for 4.5 ps, cooled it to 1400 K in 9 ps and then to 100 K, and relaxed it. r²SCAN at 500 eV (PAW, Γ point, dipole correction) then relaxed it for up to 12 steps, towards 0.12 eV/Å. Atoms tagged 0 stayed where the potentials put them, and those tagged 2 moved as one body. The undoped stacks' and crystalline oxides' values were calculated beforehand in the DFT code, with the same PAW files. A threshold shift is the vacuum step of a blank, which is the same stack with a layer of HfO₂, less this stack's.", "check_against_measurements": "This method missed its check: for six elements, differences between mean shifts were 0.32 V off, where 0.25 was allowed and predicting no change gives 0.44. That supports a large change's direction, and not its size. The other quantities are unchecked. No measured shift was compared for Ba. Measured with Sr alone, in other stacks: the most negative of five caps of unknown dose (Kirsch et al., Applied Physics Letters, 2008), whose shifts were 0.25 to 0.6 V in size (Sivasubramani et al., VLSI Symposium 2007).", "limits": "There is no silicon channel, gate metal or fixed charge, and the layer was put at the interface by hand. The potentials have no explicit long-range electrostatics. PET-MAD's energies favour large dipoles more than r²SCAN's do, so it probably exaggerates differences between layers. The slab's free faces can set its gap. The melt's height is fixed by an assumed volume for each oxide, which the added thickness mostly repeats.", "note": "This is one small glass. Its step scatters from glass to glass by 0.6 to 1.2 V, depending on the layer, so only the mean of many is a prediction. A state's shares are as the DFT code divides it among the atoms, and another division would give other shares.", "zero_of_the_shifts": "The blank only adds HfO₂ to HfO₂, which should shift nothing, yet its vacuum step lies 0.26 ± 0.05 V from that of the stack with no layer, for an unknown cause. So the zero of these shifts is unsure by about that much, and those from the blank were mostly more negative than the measured ones.", "threshold_shift_of_all_cells_V": {"mean": -1.08, "standard_error": 0.088, "cells": 127, "mean_from_the_stack_with_no_layer": -0.823}, "r2SCAN": {"vacuum_step_hafnia_less_silica_eV": -0.128, "slab_gap_eV": 3.909, "highest_filled_state_shares": {"Si": 0.0, "O": 0.93, "Hf": 0.04, "Sr": 0.03, "Ba": 0.0}, "lowest_empty_state_shares": {"Si": 0.11, "O": 0.67, "Hf": 0.02, "Sr": 0.12, "Ba": 0.08}, "threshold_shift_V": -1.566, "largest_force_left_eV_per_angstrom": 0.084, "dopants": {"Ba": {"effective_coordination_number": 3.84, "oxygen_bond_angstrom": 2.598, "share_of_its_oxygens_on_Si": 1.0, "share_of_its_oxygens_on_Hf": 0.29}, "Sr": {"effective_coordination_number": 5.34, "oxygen_bond_angstrom": 2.515, "share_of_its_oxygens_on_Si": 0.5, "share_of_its_oxygens_on_Hf": 0.69}}, "Si_O_Si_bridges": 42, "oxygens_on_one_Si": 12, "O_O_bonds": 0}, "structure_from_the_learned_potentials": {"cell_angstrom": [10.5, 10.5, 29.0], "elements": "Si O O O O O Si O O O O O Si Si O Si O O O Si O O O Si O Si Si Si O O Si Si O Si Si Si O O O Si Si O Si O O Si O O O O O Si O Si O O O O Si O Si O Si O O O O O O O O O O O O O O O Hf Hf O O O O O Hf Hf Hf Hf O O O O O O O Hf O Hf Hf O Hf O Hf Hf O O O O O Hf O O O O O O Hf O O O Hf O O Hf Hf O Hf O O Hf O Hf Hf O Hf O O O O O O Hf Hf O Sr Ba Sr O O Sr O Sr O O Sr O O Ba Sr", "tags": "1101111100111111100001001000011101100010000010000010101010100010111001111112221212212121112122112122222122211121121221121211111222122122111222111111111111111111", "positions_angstrom": [[9.294, 4.889, 15.145], [8.367, 6.736, 11.539], [5.498, 1.942, 7.728], [5.715, 7.948, 11.62], [4.691, 4.501, 11.97], [3.673, 8.069, 9.813], [2.64, 6.867, 9.389], [3.331, 1.246, 12.441], [8.62, 5.064, 6.628], [3.021, 6.167, 7.935], [2.514, 10.422, 14.75], [7.191, 4.374, 11.119], [5.019, 8.717, 10.414], [6.089, 3.668, 12.031], [2.275, 4.755, 13.046], [7.776, 2.462, 14.319], [6.612, 6.493, 13.516], [2.45, 4.68, 5.726], [6.457, 4.384, 7.957], [3.416, 8.642, 6.189], [3.221, 0.674, 7.368], [8.237, 5.852, 9.154], [1.993, 8.897, 6.985], [6.089, 3.212, 6.906], [0.358, 5.056, 15.556], [8.752, 9.887, 7.25], [2.376, 6.126, 6.42], [6.188, 8.374, 7.74], [5.011, 3.895, 5.902], [3.681, 1.734, 9.855], [3.397, 5.47, 12.179], [4.4, 1.234, 11.249], [9.232, 0.253, 5.951], [8.49, 5.33, 10.684], [8.152, 7.002, 13.124], [0.744, 7.982, 7.512], [3.233, 3.182, 7.721], [9.786, 8.64, 7.423], [1.173, 7.548, 9.065], [7.53, 5.58, 7.744], [8.826, 3.444, 6.53], [0.48, 1.343, 7.568], [0.002, 1.269, 6.009], [3.533, 9.895, 5.159], [2.762, 5.833, 10.665], [3.462, 3.5, 6.122], [7.404, 2.807, 6.058], [4.726, 8.61, 7.123], [8.807, 0.345, 8.57], [3.287, 2.171, 5.215], [5.216, 8.656, 14.209], [3.953, 1.818, 8.27], [9.115, 3.393, 14.523], [2.821, 0.724, 5.762], [1.338, 2.171, 13.952], [9.991, 2.781, 5.602], [6.626, 3.431, 13.567], [9.069, 2.975, 8.072], [5.398, 7.506, 13.145], [6.768, 6.92, 7.322], [9.789, 1.638, 8.629], [0.836, 6.633, 6.582], [2.766, 1.335, 14.046], [7.237, 9.408, 7.076], [4.894, 10.239, 10.92], [10.151, 1.569, 10.167], [9.161, 6.04, 13.965], [3.229, 7.18, 5.508], [1.272, 0.677, 5.248], [9.853, 4.613, 10.906], [5.716, 2.153, 11.482], [6.196, 8.706, 9.306], [9.033, 9.142, 20.073], [8.943, 5.542, 20.195], [8.988, 2.043, 20.208], [10.093, 5.547, 23.792], [2.036, 5.553, 23.831], [7.604, 3.805, 22.023], [2.661, 1.983, 18.364], [0.888, 0.298, 23.412], [1.356, 0.315, 18.062], [10.131, 3.797, 21.834], [2.038, 9.047, 23.831], [6.703, 7.289, 18.093], [4.838, 5.559, 23.773], [10.435, 0.365, 19.644], [3.469, 9.052, 22.297], [10.318, 3.841, 19.779], [2.064, 3.951, 15.035], [6.26, 9.031, 19.911], [4.84, 2.058, 23.774], [3.878, 0.3, 18.122], [10.13, 7.299, 21.835], [4.879, 7.304, 21.814], [1.06, 2.246, 19.657], [6.605, 3.818, 18.072], [8.721, 5.555, 22.319], [3.981, 7.649, 18.034], [8.721, 2.055, 22.319], [0.889, 7.3, 23.413], [7.606, 7.307, 22.023], [6.129, 0.307, 23.406], [4.838, 9.056, 23.771], [2.57, 9.139, 18.442], [0.89, 3.799, 23.414], [2.35, 0.299, 22.013], [4.878, 3.802, 21.818], [3.726, 9.092, 20.188], [9.247, 7.203, 18.206], [3.823, 5.556, 20.124], [6.131, 3.806, 23.406], [7.225, 2.088, 15.796], [8.232, 5.37, 16.257], [7.278, 5.557, 23.836], [3.739, 2.022, 20.172], [2.353, 3.802, 22.016], [10.094, 9.055, 23.791], [7.797, 9.009, 18.382], [8.097, 1.135, 13.486], [2.04, 2.048, 23.831], [1.565, 8.029, 17.066], [6.131, 7.307, 23.403], [6.314, 5.55, 19.829], [9.143, 3.726, 18.212], [5.173, 7.293, 19.641], [7.817, 5.534, 18.372], [0.904, 5.539, 19.51], [3.47, 2.052, 22.299], [7.281, 2.058, 23.841], [7.603, 0.308, 22.024], [5.14, 3.85, 19.695], [7.278, 9.058, 23.837], [3.469, 5.554, 22.299], [5.216, 0.277, 19.695], [2.35, 7.302, 22.012], [8.721, 9.058, 22.317], [1.037, 8.932, 19.769], [1.69, 2.898, 16.798], [3.971, 3.556, 18.07], [4.877, 0.305, 21.818], [10.098, 2.049, 23.787], [10.129, 0.295, 21.832], [10.393, 7.254, 19.793], [7.738, 2.077, 18.468], [6.29, 2.064, 19.91], [9.949, 7.626, 15.941], [1.15, 3.129, 11.315], [2.614, 5.63, 17.897], [3.356, 5.292, 15.618], [6.676, 0.286, 18.126], [5.4, 3.871, 15.919], [3.912, 6.791, 12.994], [0.158, 1.088, 16.024], [9.257, 0.677, 18.1], [8.388, 8.548, 13.454], [3.198, 7.98, 15.283], [8.425, 9.222, 16.515], [3.688, 2.476, 14.783], [8.466, 10.261, 11.388], [6.854, 10.134, 15.14]]}, "structure_after_r2SCAN": {"cell_angstrom": [10.5, 10.5, 29.0], "elements": "Si O O O O O Si O O O O O Si Si O Si O O O Si O O O Si O Si Si Si O O Si Si O Si Si Si O O O Si Si O Si O O Si O O O O O Si O Si O O O O Si O Si O Si O O O O O O O O O O O O O O O Hf Hf O O O O O Hf Hf Hf Hf O O O O O O O Hf O Hf Hf O Hf O Hf Hf O O O O O Hf O O O O O O Hf O O O Hf O O Hf Hf O Hf O O Hf O Hf Hf O Hf O O O O O O Hf Hf O Sr Ba Sr O O Sr O Sr O O Sr O O Ba Sr", "tags": "1101111100111111100001001000011101100010000010000010101010100010111001111112221212212121112122112122222122211121121221121211111222122122111222111111111111111111", "positions_angstrom": [[9.254, 5.182, 15.139], [8.234, 6.786, 11.442], [5.498, 1.942, 7.728], [5.707, 8.098, 11.624], [4.674, 4.598, 11.961], [3.665, 8.18, 9.776], [2.671, 6.941, 9.358], [3.302, 1.376, 12.4], [8.62, 5.064, 6.628], [3.021, 6.167, 7.935], [2.47, 10.701, 14.716], [7.163, 4.391, 11.068], [5.016, 8.814, 10.392], [6.068, 3.769, 12.038], [2.209, 4.942, 12.927], [7.705, 2.738, 14.46], [6.615, 6.736, 13.548], [2.45, 4.68, 5.726], [6.457, 4.384, 7.957], [3.416, 8.642, 6.189], [3.221, 0.674, 7.368], [8.275, 5.84, 9.121], [1.993, 8.897, 6.985], [6.089, 3.212, 6.906], [0.314, 5.396, 15.523], [8.752, 9.887, 7.25], [2.376, 6.126, 6.42], [6.188, 8.374, 7.74], [5.011, 3.895, 5.902], [3.691, 1.817, 9.85], [3.411, 5.613, 12.152], [4.398, 1.327, 11.248], [9.232, 0.253, 5.951], [8.459, 5.363, 10.67], [8.15, 7.129, 13.015], [0.744, 7.982, 7.512], [3.233, 3.182, 7.721], [9.786, 8.64, 7.423], [1.185, 7.57, 9.056], [7.53, 5.58, 7.744], [8.826, 3.444, 6.53], [0.48, 1.343, 7.568], [0.002, 1.269, 6.009], [3.533, 9.895, 5.159], [2.822, 5.928, 10.621], [3.462, 3.5, 6.122], [7.404, 2.807, 6.058], [4.726, 8.61, 7.123], [8.807, 0.345, 8.57], [3.287, 2.171, 5.215], [5.135, 8.903, 14.16], [3.953, 1.818, 8.27], [9.071, 3.611, 14.692], [2.821, 0.724, 5.762], [1.285, 2.407, 13.794], [9.991, 2.781, 5.602], [6.611, 3.651, 13.578], [9.069, 2.975, 8.072], [5.383, 7.712, 13.16], [6.768, 6.92, 7.322], [9.789, 1.638, 8.629], [0.836, 6.633, 6.582], [2.708, 1.598, 13.984], [7.237, 9.408, 7.076], [4.901, 10.349, 10.868], [10.159, 1.629, 10.165], [9.144, 6.123, 13.801], [3.229, 7.18, 5.508], [1.272, 0.677, 5.248], [9.82, 4.665, 10.955], [5.717, 2.225, 11.546], [6.188, 8.731, 9.292], [8.905, 9.605, 19.918], [8.797, 5.999, 20.019], [8.854, 2.489, 20.026], [9.958, 6.007, 23.615], [1.901, 6.013, 23.654], [7.469, 4.265, 21.846], [2.514, 2.393, 18.205], [0.753, 0.757, 23.235], [1.195, 0.734, 17.944], [9.995, 4.257, 21.658], [1.902, 9.506, 23.654], [6.522, 7.726, 17.918], [4.702, 6.019, 23.596], [10.267, 0.818, 19.492], [3.333, 9.512, 22.12], [10.153, 4.279, 19.61], [1.927, 4.236, 14.911], [6.128, 9.47, 19.741], [4.704, 2.518, 23.598], [3.734, 0.727, 17.919], [9.995, 7.759, 21.658], [4.744, 7.764, 21.638], [0.913, 2.715, 19.465], [6.428, 4.317, 17.919], [8.586, 6.015, 22.142], [3.813, 8.077, 17.812], [8.585, 2.515, 22.142], [0.753, 7.76, 23.237], [7.471, 7.767, 21.847], [5.994, 0.767, 23.23], [4.703, 9.516, 23.594], [2.4, 9.566, 18.251], [0.754, 4.258, 23.237], [2.215, 0.759, 21.836], [4.743, 4.262, 21.642], [3.592, 9.538, 19.985], [9.062, 7.696, 18.054], [3.67, 6.018, 19.925], [5.995, 4.266, 23.229], [7.061, 2.526, 15.929], [8.166, 5.82, 16.137], [7.143, 6.016, 23.659], [3.602, 2.45, 19.992], [2.217, 4.262, 21.84], [9.958, 9.515, 23.614], [7.656, 9.435, 18.245], [8.001, 1.341, 13.754], [1.904, 2.508, 23.654], [1.35, 8.476, 16.875], [5.995, 7.766, 23.226], [6.166, 6.015, 19.7], [8.971, 4.166, 18.045], [5.007, 7.743, 19.459], [7.656, 5.998, 18.248], [0.733, 5.981, 19.315], [3.334, 2.511, 22.122], [7.145, 2.518, 23.664], [7.467, 0.768, 21.848], [4.981, 4.31, 19.523], [7.142, 9.518, 23.66], [3.333, 6.014, 22.122], [5.062, 0.716, 19.524], [2.214, 7.762, 21.835], [8.585, 9.517, 22.141], [0.913, 9.339, 19.608], [1.535, 3.159, 16.588], [3.791, 3.993, 17.9], [4.742, 0.765, 21.641], [9.962, 2.508, 23.611], [9.993, 0.755, 21.655], [10.246, 7.703, 19.626], [7.57, 2.53, 18.254], [6.138, 2.516, 19.697], [9.669, 8.039, 15.737], [1.224, 3.274, 11.163], [2.428, 6.059, 17.73], [3.195, 5.601, 15.469], [6.488, 0.703, 17.95], [5.248, 4.339, 15.799], [3.934, 6.925, 12.965], [-0.003, 1.32, 15.877], [9.08, 1.082, 17.94], [8.545, 8.646, 13.293], [3.024, 8.257, 15.156], [8.143, 9.656, 16.324], [3.64, 2.75, 14.675], [8.374, 10.569, 11.587], [6.264, 10.659, 15.446]]}, "run_times": ["melt and quench of 2 cells with the learned potential PET-MAD, 64 runs (160 atoms): 2,636 to 7,212 s each on 4 vCPUs (AMD EPYC, Intel Xeon).", "r²SCAN relaxation, 127 runs (160 atoms): 93 to 1,221 s each on 16 vCPUs (AMD EPYC, Intel Xeon).", "HSE06 single point, 4 runs (160 atoms): 686 to 1,504 s each on 16 vCPUs (AMD EPYC, Intel Xeon)."]}